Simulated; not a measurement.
{"formula": "GeSbTe", "space_group": "Pnna", "property": "dielectric response", "method": {"name": "r²SCAN perturbation theory for the field, and r²SCAN+rVV10 finite displacements for the vibrations, at 0 K", "program": "dft", "known_error": "In our tests against measurements, in r²SCAN, electronic permittivities of main-group and closed-shell compounds were typically 4% too high (65 crystals), and static ones under 20 were 4% off (85, mostly measured at room temperature)."}, "notes": ["In our tests on crystals that have gaps under 1.5 eV and no Pb or Bi, the electronic permittivity was up to 40% off.", "The indices and the reflectance, at normal incidence, hold well below the gap and above the vibrations, and the polarisability is by Clausius and Mossotti's relation. A single permittivity is a mean over directions, and the single index and the reflectance follow from the mean electronic permittivity. The principal indices are listed lowest first, and the birefringence is their spread.", "Tensors have x along a and y in the plane of a and b, and a Born tensor is that of the atom at its site's listed position, with a row for each direction of the field. An element's sites are numbered in the structure's order.", "The listed frequencies are harmonic, at Γ and transverse, with each degenerate set given once. Stability away from Γ wasn't calculated.", "The values leave out spin–orbit coupling.", "The remaining notes are on the crystal's structure and ground state.", "Without spin–orbit coupling, a narrow gap in r²SCAN+rVV10 of a compound of Sb, Te, Hg or Tl can be too wide as well as too narrow."], "caution": "Some of these results are doubtful; see the notes after them.", "structure": {"cell": {"a": 5.562, "b": 11.08, "c": 12.623}, "sites": [["Ge", "4c", 0.25, 0, 0.2396], ["Ge", "4d", 0.708, 0.25, 0.25], ["Sb", "8e", 0.0694, 0.5924, 0.8757], ["Te", "8e", 0.0684, 0.653, 0.3924]], "relaxed_in": "r²SCAN+rVV10", "starting_structure": "a guess, made by putting other elements into a known structure and scaling its cell"}, "values": {"static_permittivity": 15.4, "electronic_permittivity": 12.8, "ionic_permittivity": 2.6, "refractive_index": 3.58, "principal_refractive_indices": [3.449, 3.622, 3.67], "birefringence": 0.221, "reflectance_below_the_gap": 0.318, "electronic_polarisability_Å3_per_formula_unit": 18.5, "static_permittivity_tensor": [[16.2, 0, 0], [0, 17.8, 0], [0, 0, 12.2]], "electronic_permittivity_tensor": [[13.5, 0, 0], [0, 13.1, 0], [0, 0, 11.9]], "born_charges_e": [{"site": "Ge1", "mean": 1.6, "tensor": [[2.22, 0.03, 0], [0.51, 1.7, 0], [0, 0, 0.89]]}, {"site": "Ge2", "mean": 1.41, "tensor": [[1.46, 0, 0], [0, 1.93, 0.18], [0, 0.11, 0.84]]}, {"site": "Sb", "mean": -0.1, "tensor": [[-0.21, -0.55, -0.1], [-0.32, -0.23, -0.13], [-0.34, 0.29, 0.14]]}, {"site": "Te", "mean": -1.41, "tensor": [[-1.63, 0.11, 0.12], [-0.02, -1.59, -0.33], [0, -0.26, -1.0]]}], "infrared_active_frequencies_cm-1": [27, 40, 46, 53, 57, 64, 68, 82, 86, 88, 95, 102, 129, 131, 152, 198, 199, 204, 208, 208, 225, 226, 230, 238, 262], "permittivity_that_each_adds": [0.9, 0.32, 0.01, 0.55, 0.04, 0.0, 0.04, 0.09, 0.08, 0.01, 0.0, 0.0, 0.01, 0.03, 0.0, 0.03, 0.12, 0.17, 0.1, 0.0, 0.01, 0.01, 0.0, 0.02, 0.04], "other_optical_frequencies_cm-1": [25, 29, 31, 37, 38, 41, 42, 53, 54, 58, 62, 64, 64, 67, 80, 81, 83, 87, 96, 97, 98, 129, 129, 136, 138, 145, 145, 153, 155, 155, 197, 201, 206, 209, 211, 214, 215, 223, 227, 230, 237, 237, 238, 261], "highest_polar_longitudinal_frequency_cm-1": 263}, "ground_state": {"method": "r²SCAN+rVV10", "program": "dft", "energy_above_hull_meV_per_atom": 63, "magnetic_order": "none"}, "notes_on_the_results": {"notes": ["Light that passes straight through the layers has indices of 3.622 and 3.670, which differ by 0.048. The least direct gap is only 0.87 eV in r²SCAN+rVV10, whose gaps are usually too narrow, so the electronic permittivity and the figures that grow with it may be too large. In our tests r²SCAN's ε∞ was 7% above measurement in GaAs, but 29% in Cu₂O, whose band edge has d states.", "For a field straight across the layers the static permittivity is 12.2. Of the 2.60 that the ions add to the mean permittivity, 0.90 comes from the vibration at 27 cm⁻¹ (kinetic energy 56% Te and 34% Sb), 0.55 from that at 53 cm⁻¹ (86% Te) and 0.32 from that at 40 cm⁻¹ (70% Te, 19% Ge and 11% Sb). The polar vibrations' mean frequency, weighted by what each adds and taken over inverse squares, is 39 cm⁻¹.", "The lowest optical vibration's kinetic energy is 54% Te, 23% Sb and 22% Ge, and the highest one's 77% Ge and 15% Te.", "The structure's symmetry forbids piezoelectricity."]}, "run_times": {"this_property": ["r²SCAN+rVV10 finite-difference Γ-point phonons with their ground state (24 atoms, 36 k-points): 12 min on 16 vCPUs (Intel Xeon).", "r²SCAN DFPT permittivity and Born charges with their ground state (24 atoms, 36 k-points, further k-points of its own for the field's response): 3.6 min on 16 vCPUs (Intel Xeon).", "Together these used 4.1 vCPU-hours."]}}